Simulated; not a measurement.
{"formula": "NiRhCu3", "space_group": "Cc", "property": "plasma frequency and Fermi velocity", "method": {"name": "r²SCAN", "program": "The DFT code and BoltzTraP2 26.3.1", "known_error": "In our tests on 28 metals, its plasma frequencies missed the measured ones by 13% in the median and were mostly too high, most of all in the magnets Fe and FeSn, at 1.7 and 2.6 times the measured."}, "notes": ["BoltzTraP2 interpolated the bands from 3775 irreducible k-points. The sums over the Fermi surface are at 300 K, without spin–orbit coupling. The plasma frequency is Drude's, unscreened. All electrons are taken to have one mean free path λ, which isn't calculated. Correlations that make electrons heavier are left out.", "These are the figures of the magnetic order that is given, and can change much with that order."], "caution": "The crystal's structure or ground state is in some doubt; see the notes after the results.", "structure": {"cell": {"a": 11.437, "b": 4.431, "c": 4.865, "beta": 106.63}, "sites": [["Ni", "4a", 0, 0.084, 0], ["Rh", "4a", 0.0971, 0.4073, 0.6992], ["Cu", "4a", 0.2027, 0.0858, 0.396], ["Cu", "4a", 0.304, 0.4169, 0.101], ["Cu", "4a", 0.3964, 0.0872, 0.7954]], "relaxed_in": "r²SCAN", "starting_structure": "a calculated one from the Alexandria database"}, "values": {"plasma_frequency_eV": 3.19, "rms_fermi_velocity_1e5_m_per_s": 2.52, "resistivity_times_mean_free_path_1e-16_ohm_m2": 14.7, "lowest_plasma_frequency_eV": 2.69, "highest_plasma_frequency_eV": 3.53, "resistivity_times_mean_free_path_along_best_axis_1e-16_ohm_m2": 12.5, "resistivity_times_mean_free_path_along_worst_axis_1e-16_ohm_m2": 18.6, "spin_polarisation_of_current_percent": 36}, "ground_state": {"method": "r²SCAN", "program": "dft", "energy_above_hull_meV_per_atom": 47, "magnetic_order": "ferromagnetic", "kind_of_order_is_decided_in_this_method": false}, "notes_on_the_results": {"notes": ["The plasma frequency is 3.53 eV at 16° from [101], 3.30 along b and 2.69 at 24° from c, with a root mean square of 3.19.", "The resistivity times λ is 12.5 × 10⁻¹⁶ Ω m² at 21° from [101], 14.2 along b and 18.6 at 24° from [10−1], with a harmonic mean of 14.7.", "The mean plasma frequency is 2.63 eV for the majority spin and 1.80 eV for the minority spin, which add in squares. In these sums the two spins have 0.27 and 0.46 states per eV and atom, with root-mean-square velocities of 3.43 and 1.79 × 10⁵ m/s. With one relaxation time, the current's spin polarisation is 36%, in favour of the majority spin.", "The remaining notes are on the crystal's structure and ground state.", "The magnetic order is undecided, since the lowest states are too close to rank with confidence. DFT often gives a metal weak moments that the real one lacks, so this one's may not be real."]}, "run_times": {"this_property": ["r²SCAN single point with band energies, 20 runs (10 atoms, 800 k-points, spin-polarised): from 48 s (bands at 256 k-points) to 92 s (bands at 320 k-points) on 16 vCPUs (AMD EPYC), summing to 25 min.", "BoltzTraP2, band interpolation and Boltzmann transport, 3 runs (10 atoms, 15 bands): from 12 s (208 irreducible k-points) to 25 s (1,429 irreducible k-points) on 4 vCPUs (AMD EPYC), summing to 52 s.", "BoltzTraP2, band interpolation and Boltzmann transport (10 atoms, 15 bands, 3,775 irreducible k-points): 42 s on 32 vCPUs (Intel Xeon).", "Together these used 7.1 vCPU-hours."]}}